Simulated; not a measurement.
{"formula": "MgHfPd3", "space_group": "Cm", "property": "Bader charges", "method": {"name": "r²SCAN, with Bader's analysis of the density", "program": "our DFT code", "known_error": "In our tests on over 100 crystals, our DFT code's and VASP's mean charges of an element differed by 0.01 e in the median, and by about 0.3 e at most, in perchlorates, where our DFT code's match a calculation with all the electrons."}, "notes": ["Sites are numbered by element in the order of the structure's list, and are given only where an element's atoms differ by 0.05 e or more.", "A Bader charge is not an oxidation state: in a salt it's usually smaller, and in an alloy it also counts how the atoms share the space.", "Our own script averages the atoms' charges, and gives any maximum of the density on a bond between two like atoms of a non-metal or metalloid to those atoms.", "Electrons between the atoms, as in an electride, count as an atom's unless the density has a maximum there.", "The values leave out spin–orbit coupling."], "structure": {"cell": {"a": 9.037, "b": 3.844, "c": 6.321, "beta": 131.73}, "sites": [["Mg", "2a", 0, 0, 0], ["Hf", "2a", 0.1481, 0, 0.5781], ["Pd", "2a", 0.374, 0, 0.1695], ["Pd", "2a", 0.5671, 0, 0.7865], ["Pd", "2a", 0.7687, 0, 0.3991]], "relaxed_in": "r²SCAN", "starting_structure": "a calculated one from the Alexandria database"}, "values": {"mean_charges_e": {"Mg": 1.57, "Hf": 1.65, "Pd": -1.07}, "charges_of_unlike_sites_e": {"Pd1": -1.12, "Pd2": -0.99, "Pd3": -1.1}, "mean_basin_volumes_Å3": {"Mg": 5.5, "Hf": 13.9, "Pd": 20.9}}, "ground_state": {"method": "r²SCAN", "program": "our DFT code", "energy_above_hull_meV_per_atom": 95, "magnetic_order": "none"}, "run_times": {"this_property": ["Our DFT code, r²SCAN single point with Bader charges (5 atoms, 1,080 k-points): 1.8 min on 4 vCPUs (Intel Xeon)."]}}